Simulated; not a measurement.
{"formula": "C11H7Br2N5O6", "space_group": "P-1", "property": "relaxed structure and formation energy", "method": {"name": "r²SCAN+rVV10", "program": "dft", "known_error": "On molecular and organic crystals with hydrogen in our tests, none with a Hubbard U, it put 14 formation energies 0.1 eV per atom below their measured enthalpies, and made volumes 5% too small, on average. Its competing phases and elements may have used any of our builds. Put on one zero, their energies agreed within 0.13 meV per atom in nine of ten, but about one magnetic run in fifty ended in another state."}, "notes": ["The hull is built from a list of measured and predicted phases of these elements, in the same method. Most of those were relaxed by a learned potential and then loosely by DFT, which in a few left the potential's cell as it was.", "The formation energy leaves out zero-point energy, which matters with so much hydrogen, and in our tests those of compounds rich in N–H bonds lay 0.06 to 0.19 eV per atom below their measured enthalpies.", "The cohesive energy is relative to free atoms, and not to free molecules.", "An organic compound can lie far above the hull and still keep, since its bonds change only over high barriers.", "The groups are judged by their atoms' distances, and leave out bonds to metals.", "A label such as C1 counts that element's sites, in the structure's order.", "The formation energy is relative to graphite, H₂ molecules, O₂ molecules, N₂ molecules and solid Br₂.", "Our list of phases has no other structure of this formula, so none was compared."], "caution": "Some of these results are doubtful; see the notes after them.", "structure": {"cell": {"a": 7.221, "b": 10.098, "c": 10.752, "alpha": 66.82, "beta": 84.31, "gamma": 91.72}, "sites": [["C", "2i", 0.0074, 0.0231, 0.1478], ["C", "2i", 0.0371, 0.8295, 0.9436], ["C", "2i", 0.0837, 0.7478, 0.6561], ["C", "2i", 0.0814, 0.7422, 0.318], ["C", "2i", 0.089, 0.2026, 0.6672], ["C", "2i", 0.13, 0.065, 0.7509], ["C", "2i", 0.1404, 0.6046, 0.7137], ["C", "2i", 0.1449, 0.4578, 0.1494], ["C", "2i", 0.1826, 0.9739, 0.1321], ["C", "2i", 0.1959, 0.3185, 0.214], ["C", "2i", 0.2142, 0.834, 0.2164], ["H", "2i", 0.0656, 0.3435, 0.9024], ["H", "2i", 0.1105, 0.6341, 0.3833], ["H", "2i", 0.2342, 0.5419, 0.0678], ["H", "2i", 0.2655, 0.0264, 0.7382], ["H", "2i", 0.2905, 0.0419, 0.0542], ["H", "2i", 0.3481, 0.4679, 0.729], ["H", "2i", 0.3993, 0.6389, 0.6055], ["O", "2i", 0.0999, 0.2405, 0.9601], ["O", "2i", 0.1841, 0.4054, 0.4722], ["O", "2i", 0.1874, 0.7819, 0.9288], ["O", "2i", 0.3878, 0.2512, 0.5551], ["O", "2i", 0.4113, 0.6517, 0.2448], ["O", "2i", 0.4733, 0.1265, 0.8624], ["N", "2i", 0.0215, 0.506, 0.8137], ["N", "2i", 0.0793, 0.2171, 0.3093], ["N", "2i", 0.2302, 0.2934, 0.5571], ["N", "2i", 0.3012, 0.5637, 0.6713], ["N", "2i", 0.3977, 0.7826, 0.1979], ["Br", "2i", 0.2512, 0.8982, 0.5254], ["Br", "2i", 0.4331, 0.266, 0.1653]], "relaxed_in": "r²SCAN+rVV10", "before_relaxation": {"source": "a measured one from the Crystallography Open Database", "space_group": "P-1", "cell": {"a": 7.315, "b": 10.461, "c": 10.837, "alpha": 65.09, "beta": 83.69, "gamma": 89.74}, "sites": [["C", "2i", 0.0075, 0.0225, 0.149], ["C", "2i", 0.0389, 0.8306, 0.9431], ["C", "2i", 0.0781, 0.7459, 0.6599], ["C", "2i", 0.0822, 0.7442, 0.3201], ["C", "2i", 0.087, 0.2001, 0.6667], ["C", "2i", 0.1292, 0.0637, 0.7505], ["C", "2i", 0.1377, 0.605, 0.7163], ["C", "2i", 0.1461, 0.4584, 0.1505], ["C", "2i", 0.1813, 0.973, 0.1344], ["C", "2i", 0.1984, 0.3208, 0.2111], ["C", "2i", 0.2136, 0.8346, 0.2193], ["H", "2i", 0.074, 0.31, 0.919], ["H", "2i", 0.1068, 0.6494, 0.3769], ["H", "2i", 0.229, 0.5285, 0.0821], ["H", "2i", 0.248, 0.0299, 0.7397], ["H", "2i", 0.2758, 0.0326, 0.0679], ["H", "2i", 0.333, 0.494, 0.714], ["H", "2i", 0.375, 0.636, 0.614], ["O", "2i", 0.0977, 0.2383, 0.9624], ["O", "2i", 0.1844, 0.4054, 0.4763], ["O", "2i", 0.1879, 0.7837, 0.9302], ["O", "2i", 0.3811, 0.243, 0.5505], ["O", "2i", 0.4123, 0.6537, 0.2533], ["O", "2i", 0.4769, 0.131, 0.86], ["N", "2i", 0.0205, 0.5058, 0.813], ["N", "2i", 0.0841, 0.2187, 0.3057], ["N", "2i", 0.2279, 0.2897, 0.5572], ["N", "2i", 0.3003, 0.5677, 0.6742], ["N", "2i", 0.3968, 0.7823, 0.2028], ["Br", "2i", 0.2402, 0.8928, 0.5296], ["Br", "2i", 0.4336, 0.2695, 0.1615]]}}, "values": {"formation_energy_eV_per_atom": -0.176, "energy_above_hull_meV_per_atom": 434, "cohesive_energy_eV_per_atom": 4.86, "band_gap_eV": 1.49, "gap_is_direct": false, "least_direct_gap_eV": 1.55, "density_g_per_cm3": 2.16, "volume_Å3_per_atom": 11.53, "magnetic_order": "none", "covalent_groups_of_non_metals_per_formula_unit": {"C7H4N2O6": 1, "C4H3Br2N3": 1}, "dimensions_of_bonding": 0, "is_polar": false, "nearest_neighbours_Å": {"H–N": 1.01, "H–O": 1.03, "C–H": 1.08, "C–O": 1.22, "O–N": 1.22, "C–N": 1.3, "C–C": 1.38, "C–Br": 1.89}, "neighbours": {"C1": "3 C (2 at 1.39 and 1 at 1.49 Å)", "C2": "2 O at 1.22 and 1.31 Å (125° apart) and 1 C at 1.49 Å", "C3 and C10": "1 N at 1.30 to 1.33 Å, 1 C at 1.38 to 1.42 Å (N–C–C 121 to 123°) and 1 Br at 1.89 to 1.90 Å", "C4, C6 and C9": "1 H at 1.08 Å and 2 C at 1.38 to 1.39 Å (C–C–C 116 to 119°)", "C5 and C11": "2 C at 1.38 to 1.39 Å and 1 N at 1.46 Å", "C7": "2 N at 1.34 Å and 1 C at 1.42 Å", "C8": "1 H at 1.08 Å, 1 N at 1.34 Å and 1 C at 1.38 Å (N–C–C 120°)", "H1": "1 O at 1.03 Å, facing 1 N at 1.60 Å (O–H···N 177°)", "H2, H3, H4 and H5": "1 C at 1.08 Å", "H6 and H7": "1 N at 1.01 Å, facing 1 O at 2.11 to 2.12 Å (N–H···O 143 to 163°)", "O1": "1 H at 1.03 Å and 1 C at 1.31 Å", "O2, O4, O5 and O6": "1 N at 1.22 to 1.23 Å", "O3": "1 C at 1.22 Å", "N1 and N2": "2 C at 1.30 to 1.34 Å (119 to 120° apart)", "N3 and N5": "2 O at 1.22 to 1.23 Å (124 to 125° apart) and 1 C at 1.46 Å", "N4": "2 H at 1.01 Å (116° apart) and 1 C at 1.34 Å", "Br1 and Br2": "1 C at 1.89 to 1.90 Å"}, "lowest_mixture_of_other_formulas": [{"formula": "NH4Br", "space_group": "P-43m", "share_of_atoms": 0.315, "formation_energy_eV_per_atom": -0.6, "structure_is_from": "the Materials Project"}, {"formula": "CO2", "space_group": "Pa-3", "share_of_atoms": 0.29, "formation_energy_eV_per_atom": -1.384, "structure_is_from": "the Materials Project"}, {"formula": "C", "share_of_atoms": 0.258}, {"formula": "N2", "space_group": "P4_2/mnm", "share_of_atoms": 0.105, "formation_energy_eV_per_atom": -0.047, "structure_is_from": "the Materials Project"}, {"formula": "NH4Br3", "space_group": "Pnma", "share_of_atoms": 0.032, "formation_energy_eV_per_atom": -0.467, "structure_is_by_analogy": true}], "energy_above_that_mixture_meV_per_atom": 434}, "measured": ["Measured at 120 K: a = 7.315 Å, b = 10.461 Å, c = 10.837 Å, α = 65.09°, β = 83.69° and γ = 89.74° (CrystEngComm, 2012; COD 7208523). The relaxed volume is 4.2% smaller. In the measured cell, the relaxed fractional coordinates put every atom but H within 0.13 Å of its measured place, and every H within 0.33 Å. A measured place of H is often rough, above all where it was found with X-rays, which hardly see H and put it too near the atom that it is bonded to."], "notes_on_the_results": {"notes": ["DFT reaches this structure both by itself and after a learned potential has taken the relaxation's first steps. No distortion of lower symmetry was looked for, except any that an order of spins or orbitals brings, so the crystal may be unstable against one.", "The strongest bonds, judged by their lengths, form separate C₇H₄O₆N₂ and C₄H₃N₃Br₂ groups, and the shortest contact between those is H–N at 1.60 Å. Between atoms other than H it is O–N at 2.63 Å.", "No moments survive from a start with parallel spins.", "The band gap is indirect, from the zone-boundary point k = (0.5, 0, 0) to the zone-boundary point k = (0, 0, 0.5). The least direct gap lies at a point near k = (−0.49, 0.3, 0.32). Here k is in the reciprocal axes of the conventional cell.", "In our tests on crystals of molecules, so narrow a gap in r²SCAN+rVV10 was typically 25 to 40% narrower than HSE06's, which may itself be too narrow."]}, "run_times": {"relaxation_and_ground_state": ["The learned potential PET-MAD, first guess at the structure, which DFT may not use (62 atoms): 41 s on 4 vCPUs (Intel Xeon).", "r²SCAN+rVV10 single point, 2 runs (62 atoms, spin-polarised): 23 s (18 k-points) and 31 s (12 k-points) on 16 vCPUs (Intel Xeon).", "r²SCAN+rVV10 relaxation, 4 runs (62 atoms): from 16 s (18 k-points, 2 steps) to 50 s (12 k-points, 18 steps) on 16 vCPUs (Intel Xeon), summing to 2.6 min.", "r²SCAN+rVV10 single point with band energies, 2 runs (62 atoms, 18 k-points): 17 s (bands at 66 k-points) and 51 s (bands at 48 k-points) on 16 vCPUs.", "Together these used 77 vCPU-minutes."]}}